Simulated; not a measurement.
{"formula": "VPd6Tl", "space_group": "P4/mmm", "property": "orbital make-up of the electronic states", "method": {"name": "r²SCAN, with Löwdin's projections of the states", "program": "our DFT code", "known_error": "In our tests on 61 crystals, our DFT code and VASP agreed within 0.05 eV on a centre and 1 point on a share nine times in ten, but another choice of orbitals often changes a share by 10 to 60% of itself, and typically moves a centre by 0.1 eV, or by 0.3 for an early metal's d and 0.7 for a metal's p."}, "notes": ["Our DFT code projects the states on free atoms' orbitals, made orthogonal by Löwdin's method, and our own script averages over energy, so counts and shares are approximate.", "A shell's centre is the mean energy of the middle 80% of its filled states, over all its element's atoms, and its marks are the means around their 10% and 90% points. Its count includes its share of the bonds, so a formally empty shell has one too.", "Energies are from the Fermi level, and states are counted down to −12 eV, or −17 for V 3d, Tl 6s and Tl 6p. A shell may have gaps between its marks, so its centre is a mean and needn't be a level. Weight in a distant band can pull a mark far out, and the centre too.", "Densities of states are of both spins, and are converged to about 5%, except beside narrow peaks and in dips. Those at the Fermi level are averaged over about 0.1 eV, so beside a steep edge they take in its tail.", "The rest of the states lies in shells that aren't named, such as most elements' outer s, or in no orbital, as between the atoms. Most metals' empty p shells aren't projected on, so their neighbours' counts and shares take in part of that weight.", "These states are calculated without spin–orbit coupling, which would split Tl 6p.", "The remaining notes are on the crystal's structure and ground state.", "r²SCAN can give a metal moments that are too large, or that the real one lacks, and can choose the wrong order."], "structure": {"cell": {"a": 3.951, "c": 7.961}, "sites": [["V", "1a", 0, 0, 0], ["Pd", "1c", 0.5, 0.5, 0], ["Pd", "1d", 0.5, 0.5, 0.5], ["Pd", "4i", 0, 0.5, 0.2335], ["Tl", "1b", 0, 0, 0.5]], "relaxed_in": "r²SCAN", "starting_structure": "a calculated one from the Alexandria database"}, "values": {"filled_shells": {"V 3d": {"electrons_per_atom": 3.6, "centre_eV": -1.95, "lower_mark_eV": -4.5, "upper_mark_eV": -0.2}, "Pd 4d": {"electrons_per_atom": 9.3, "centre_eV": -2.73, "lower_mark_eV": -4.6, "upper_mark_eV": -0.9}, "Tl 6s": {"electrons_per_atom": 1.4, "centre_eV": -6.8, "lower_mark_eV": -8.7, "upper_mark_eV": -1.0}, "Tl 6p": {"electrons_per_atom": 1.8, "centre_eV": -3.62, "lower_mark_eV": -5.7, "upper_mark_eV": -1.2}}, "states_at_the_fermi_level_per_eV_per_atom": 0.56, "mean_states_per_eV_per_atom_in_ranges_from_the_fermi_level": {"−1.5 to 0 eV": 1.21, "−0.3 to 0 eV": 0.95, "0 to 0.3 eV": 0.3, "0 to 1.5 eV": 0.51}, "shares_at_the_fermi_level_percent": {"Pd 4d": 64, "V 3d": 24, "Tl 6p": 2, "Tl 6s": 1, "the rest": 8}, "states_at_the_fermi_level_per_eV_per_atom_of_its_element": {"V 3d": 1.09, "Pd 4d": 0.48, "Tl 6s": 0.034, "Tl 6p": 0.093}}, "ground_state": {"method": "r²SCAN", "program": "our DFT code", "energy_above_hull_meV_per_atom": 0, "magnetic_order": "antiferromagnetic"}, "notes_on_the_results": {"notes": ["Within 1.5 eV of the Fermi level the density of states, per eV and atom and averaged over about 0.1 eV, is highest (1.84) at the lower end of that range. Within 1.5 eV of the Fermi level it is lowest (0.26) at +0.20 eV."]}, "run_times": {"this_property": ["Our DFT code, r²SCAN single point with density of states (16 atoms, 7×7×7 k-mesh, 13×13×13 k-mesh for the density of states, spin-polarised): 2.9 min on 16 vCPUs (Intel Xeon)."]}}